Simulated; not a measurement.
{"formula": "BiSbO3", "space_group": "C2/c", "property": "refractive index and optical absorption", "method": {"name": "r²SCAN with spin–orbit coupling, by independent particles, with the shift that would give HSE06's gap without the coupling, and without excitons, local fields or phonons", "program": "dft", "known_error": "In our tests it missed 15 measured gaps of compounds of Tl, Pb or Bi by 0.4 eV on average, mostly too low, and eight refractive indices were 4% too high."}, "notes": ["Each transition is smeared by 0.1 eV, which limits how well an onset is placed.", "The remaining notes are on the crystal's structure and ground state.", "With spin–orbit coupling a gap in r²SCAN is usually too narrow, so it needn't be nearer the real one than the gap without."], "values": {"refractive_index_at_long_wavelengths": 2.37, "electronic_permittivity": 5.63, "refractive_index_at_589_nm": 2.54, "refractive_index_at_589_nm_by_polarisation": {"along b": 2.49, "at 27° from a": 2.54, "at 12° from c": 2.59}, "birefringence_at_long_wavelengths": 0.092, "birefringence_at_589_nm": 0.094, "abbe_number": null, "onset_of_direct_absorption_at_1_per_μm_eV": 2.75, "onset_above_band_gap_eV": 0.14, "onset_of_direct_absorption_at_10_per_μm_eV": 3.12, "direct_absorption_at_589_nm_per_μm": 0, "efficiency_of_an_ideal_solar_cell_0.5_μm_thick_by_direct_absorption_percent": 8.2}, "structure": {"cell": {"a": 10.721, "b": 6.058, "c": 10.968, "beta": 104.96}, "sites": [["Bi", "4c", 0.25, 0.25, 0], ["Bi", "4e", 0, 0.238, 0.25], ["Sb", "8f", 0.1314, 0.3323, 0.6403], ["O", "8f", 0.0757, 0.3583, 0.086], ["O", "8f", 0.1399, 0.4459, 0.8135], ["O", "8f", 0.1969, 0.075, 0.3754]], "relaxed_in": "r²SCAN", "starting_structure": "a calculated one from the Alexandria database"}, "ground_state": {"method": "r²SCAN", "program": "dft", "energy_above_hull_meV_per_atom": 114, "magnetic_order": "none"}, "notes_on_the_results": {"notes": ["Every transition is moved up by 0.62 eV, which without the coupling would make the least direct gap 3.07 eV, as in HSE06. The coupling narrows r²SCAN's least direct gap by 0.46 eV, to 1.99 eV, which the shift makes 2.61 eV. It narrows r²SCAN's band gap by 0.46 eV, and the same change turns the 3.07 eV in HSE06 into 2.61 eV.", "Some polarisation reaches 1 per μm at 2.63 eV, and at 2.95 eV all of them do, a spread of 0.32 eV. The first polarisation lies along b and the last at 20° from a, 90° apart.", "Up to 10 eV, the mean ε₂, smoothed by 0.1 eV, has peaks of 6.7 at 5.2 eV and 6.5 at 6.8 eV.", "The mean index rises by 0.1822 from 656 to 486 nm, for an Abbe number of 8.5, which doesn't count, since the crystal absorbs at or near those wavelengths.", "Sunlight (AM1.5G) offers 4.9 mA/cm² above the band gap of 2.61 eV, of which a film 500 nm thick on a mirror, with no reflection at its front, absorbs 3.9. With only the radiative loss of a perfect absorber with that gap, a film's efficiency would be 8.2%.", "Without the coupling, by the same functional and shift, absorption would reach 1 per μm at 3.42 eV, which is 0.35 eV above its band gap of 3.07 eV; the spread between polarisations would be 0.20 eV; the index at 589 nm would be 2.42; the Abbe number would be 14.3; a film's efficiency would be 1.6%.", "The remaining notes are on the crystal's structure and ground state.", "Another structure of this formula, one built by analogy with a form of SbAsO₃, in space group P2_1/c, lies 47 meV per atom below the crystal.", "Without spin–orbit coupling, a wide gap in r²SCAN of an oxide of Bi is typically within about 10% of the measured edge of absorption."]}, "run_times": {"this_property": ["r²SCAN single point (20 atoms, 30 k-points): 13 s on 4 vCPUs (Intel Xeon).", "HSE06 single point with band energies (20 atoms, 30 k-points, bands at 4 k-points): 34 s on 16 vCPUs (Intel Xeon).", "r²SCAN+SOC single point with band energies (20 atoms, 30 k-points, with a search for the band edges over many further k-points): 47 s on 16 vCPUs (Intel Xeon).", "r²SCAN+SOC single point with independent-particle optics (20 atoms, 100 k-points, 800-point k-mesh for the optics, 332 bands): 8.9 min on 16 vCPUs (AMD EPYC).", "r²SCAN single point with independent-particle optics (20 atoms, 100 k-points, 800-point k-mesh for the optics, 166 bands): 61 s on 16 vCPUs (AMD EPYC).", "r²SCAN single point with independent-particle optics (20 atoms, 64 k-points, 166 bands, k·p interpolation between the k-points): 2.6 min on 4 vCPUs (Intel Xeon).", "Together these used 3.2 vCPU-hours."]}}